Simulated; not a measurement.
{"material": "amorphous Hf₀.₇Sn₀.₃O₂ on 4H-SiC", "family": "amorphous insulators on GaN and silicon carbide", "design": {"channel": "4H-SiC", "host": "Hf", "guest": "Sn", "share": 0.3, "nitrogen": 0}, "what": "one periodic stack of amorphous Hf₀.₇Sn₀.₃O₂ and 4H-SiC(0001), with two interfaces", "formula": "Hf23Sn10C120H24O78Si120", "method": "Quenched from the melt with the learned potential PET-MAD, and partly relaxed in r²SCAN with the channel's inner planes held. The barriers use this stack's line-up, HSE06 edges for the channel, and dielectric-dependent PBE0 edges for the vibrating glass. The channel is two mirrored halves, whose backs are capped with hydrogen and face each other across a gap.", "check_against_measurements": {"summary": "Barriers for holes were compared with 18 photoemission values from three groups, mostly of simple oxides on GaN. A change of insulator within one group's values was 0.63 eV off, against 1.03 eV for predicting no change, but among the metal oxides alone it was hardly better than predicting no change. Barriers for electrons failed the same check (1.6 eV off, no better than no change), and oxynitrides, the interface's own dipole and the other properties are unchecked.", "properties": {"barrier for holes": {"bar": "missed, with an error in a change of 0.63 eV, where 0.5 was allowed and predicting no change gives 1.03", "least_change_taken_as_resolved": "0.65 eV"}}, "failed": {"barrier for electrons": "an error in a change of 1.63 eV, against a bar of 0.50 and 1.60 for predicting no change"}}, "known_limit": "Against 12 measured cases on GaN and SiC, ten of this method's conduction edges were within about 0.8 eV, as often high as low. MgO's was about 3 eV too low, and that of an oxide of Al and Ti 1.5 eV too high. So a change in the barrier for electrons between insulators was no better than predicting none.", "caveats": ["By our own rule, a cell is partly crystallised if its cations' strongest Bragg peak is over half a perfect crystal's. Glassy ones have 0.15 to 0.4 of it, and some lie between.", "The hybrid's gaps of these glasses can miss those of real films by about 2 eV either way. Silica's is 9.9 eV against a measured 8.9 (Afanas'ev and Stesmans, 2000), and MgO's barriers on GaN are 2.3 eV for holes and 0.1 for electrons, against a measured 1.2 and 2.8 (Supardan and colleagues, 2019)."], "against_photoemission": "This very pair wasn't compared. In the check's HfO₂ on 4H-SiC, the insulator's conduction edge over the channel's valence edge is 0.23 eV above one group's measured value, and the barrier for holes is 0.57 eV above one group's measured value. This design may miss by another amount.", "quench_ps": 14.1, "partly_crystallised": false, "strongest_bragg_peak_of_the_cations": 0.298, "barriers_ev": {"electrons": -0.307, "holes": 2.139}, "r2scan_gap_at_one_k_point_ev": 2.129, "largest_force_left_ev_angstrom": 0.451, "structure_from_learned_potential": {"lattice_angstrom": [[9.228, 5.328, 0.0], [-9.228, 5.328, 0.0], [0.0, 0.0, 43.75]], "sites_fractional": [["Si", 0.9965, 0.5027, 0.6289], ["Si", 0.1694, 0.8378, 0.627], ["Si", 0.9998, 0.0041, 0.6249], ["Si", 0.1704, 0.3438, 0.6282], ["Si", 0.3336, 0.6721, 0.6268], ["Si", 0.3366, 0.1714, 0.6259], ["Si", 0.4999, 0.5014, 0.6271], ["Si", 0.6661, 0.8348, 0.6262], ["Si", 0.5023, 0.0036, 0.627], ["Si", 0.6677, 0.3332, 0.6273], ["Si", 0.8332, 0.6702, 0.6273], ["Si", 0.8328, 0.166, 0.6257], ["C", 0.1647, 0.6685, 0.6131], ["C", 0.3351, 0.0033, 0.6122], ["C", 0.1689, 0.173, 0.6129], ["C", 0.3359, 0.5062, 0.6122], ["C", 0.5003, 0.8368, 0.6123], ["C", 0.5026, 0.3355, 0.6123], ["C", 0.6668, 0.6682, 0.6125], ["C", 0.833, 0.0006, 0.6111], ["C", 0.6668, 0.1685, 0.6119], ["C", 0.8319, 0.5021, 0.613], ["C", 0.0015, 0.8361, 0.6125], ["C", 0.0002, 0.3371, 0.6134], ["Si", 0.1658, 0.6665, 0.5695], ["Si", 0.3336, 0.0004, 0.569], ["Si", 0.1672, 0.1683, 0.5692], ["Si", 0.3338, 0.5012, 0.5692], ["Si", 0.4999, 0.8338, 0.5691], ["Si", 0.5007, 0.3337, 0.569], ["Si", 0.6665, 0.6666, 0.5692], ["Si", 0.8331, 0.9999, 0.5684], ["Si", 0.6664, 0.167, 0.5689], ["Si", 0.833, 0.5002, 0.5695], ["Si", 0.0002, 0.8333, 0.5691], ["Si", 0.0003, 0.3344, 0.5696], ["C", 0.1667, 0.5, 0.5546], ["C", 0.3333, 0.8333, 0.5546], ["C", 0.1667, 1.0, 0.5546], ["C", 0.3333, 0.3333, 0.5546], ["C", 0.5, 0.6667, 0.5546], ["C", 0.5, 0.1667, 0.5546], ["C", 0.6667, 0.5, 0.5546], ["C", 0.8333, 0.8333, 0.5546], ["C", 0.6667, 1.0, 0.5546], ["C", 0.8333, 0.3333, 0.5546], ["C", 0.0, 0.6667, 0.5546], ["C", 0.0, 0.1667, 0.5546], ["Si", 0.1667, 0.5, 0.5113], ["Si", 0.3333, 0.8333, 0.5113], ["Si", 0.1667, 1.0, 0.5113], ["Si", 0.3333, 0.3333, 0.5113], ["Si", 0.5, 0.6667, 0.5113], ["Si", 0.5, 0.1667, 0.5113], ["Si", 0.6667, 0.5, 0.5113], ["Si", 0.8333, 0.8333, 0.5113], ["Si", 0.6667, 1.0, 0.5113], ["Si", 0.8333, 0.3333, 0.5113], ["Si", 0.0, 0.6667, 0.5113], ["Si", 0.0, 0.1667, 0.5113], ["C", 0.1667, 0.6667, 0.4969], ["C", 0.3333, 0.0, 0.4969], ["C", 0.1667, 0.1667, 0.4969], ["C", 0.3333, 0.5, 0.4969], ["C", 0.5, 0.8333, 0.4969], ["C", 0.5, 0.3333, 0.4969], ["C", 0.6667, 0.6667, 0.4969], ["C", 0.8333, 0.0, 0.4969], ["C", 0.6667, 0.1667, 0.4969], ["C", 0.8333, 0.5, 0.4969], ["C", 0.0, 0.8333, 0.4969], ["C", 0.0, 0.3333, 0.4969], ["Si", 0.1667, 0.6667, 0.4537], ["Si", 0.3333, 0.0, 0.4537], ["Si", 0.1667, 0.1667, 0.4537], ["Si", 0.3333, 0.5, 0.4537], ["Si", 0.5, 0.8333, 0.4537], ["Si", 0.5, 0.3333, 0.4537], ["Si", 0.6667, 0.6667, 0.4537], ["Si", 0.8333, 0.0, 0.4537], ["Si", 0.6667, 0.1667, 0.4537], ["Si", 0.8333, 0.5, 0.4537], ["Si", 0.0, 0.8333, 0.4537], ["Si", 0.0, 0.3333, 0.4537], ["C", 1.0, 0.5, 0.4395], ["C", 0.1667, 0.8333, 0.4395], ["C", 0.0, 0.0, 0.4395], ["C", 0.1667, 0.3333, 0.4395], ["C", 0.3333, 0.6667, 0.4395], ["C", 0.3333, 0.1667, 0.4395], ["C", 0.5, 0.5, 0.4395], ["C", 0.6667, 0.8333, 0.4395], ["C", 0.5, 1.0, 0.4395], ["C", 0.6667, 0.3333, 0.4395], ["C", 0.8333, 0.6667, 0.4395], ["C", 0.8333, 0.1667, 0.4395], ["Si", 1.0, 0.5, 0.3962], ["Si", 0.1667, 0.8333, 0.3962], ["Si", 0.0, 0.0, 0.3962], ["Si", 0.1667, 0.3333, 0.3962], ["Si", 0.3333, 0.6667, 0.3962], ["Si", 0.3333, 0.1667, 0.3962], ["Si", 0.5, 0.5, 0.3962], ["Si", 0.6667, 0.8333, 0.3962], ["Si", 0.5, 1.0, 0.3962], ["Si", 0.6667, 0.3333, 0.3962], ["Si", 0.8333, 0.6667, 0.3962], ["Si", 0.8333, 0.1667, 0.3962], ["C", 0.1667, 0.6667, 0.3818], ["C", 0.3333, 0.0, 0.3818], ["C", 0.1667, 0.1667, 0.3818], ["C", 0.3333, 0.5, 0.3818], ["C", 0.5, 0.8333, 0.3818], ["C", 0.5, 0.3333, 0.3818], ["C", 0.6667, 0.6667, 0.3818], ["C", 0.8333, 0.0, 0.3818], ["C", 0.6667, 0.1667, 0.3818], ["C", 0.8333, 0.5, 0.3818], ["C", 0.0, 0.8333, 0.3818], ["C", 0.0, 0.3333, 0.3818], ["H", 0.1667, 0.6667, 0.3573], ["H", 0.3333, 0.0, 0.3573], ["H", 0.1667, 0.1667, 0.3573], ["H", 0.3333, 0.5, 0.3573], ["H", 0.5, 0.8333, 0.3573], ["H", 0.5, 0.3333, 0.3573], ["H", 0.6667, 0.6667, 0.3573], ["H", 0.8333, 0.0, 0.3573], ["H", 0.6667, 0.1667, 0.3573], ["H", 0.8333, 0.5, 0.3573], ["H", 0.0, 0.8333, 0.3573], ["H", 0.0, 0.3333, 0.3573], ["Si", 0.0005, 0.4963, 0.9986], ["Si", 0.1628, 0.8278, 0.001], ["Si", 0.0002, 0.9989, 0.0004], ["Si", 0.1692, 0.3344, 0.0004], ["Si", 0.3352, 0.6693, 0.9992], ["Si", 0.3277, 0.1628, 0.9968], ["Si", 0.5008, 0.5035, 0.9997], ["Si", 0.6685, 0.8333, 0.0008], ["Si", 0.5032, 0.0015, 0.0003], ["Si", 0.6661, 0.3303, 0.9978], ["Si", 0.8353, 0.6662, 0.9997], ["Si", 0.8346, 0.1646, 0.9992], ["C", 0.1664, 0.6637, 0.0141], ["C", 0.3327, 0.9987, 0.013], ["C", 0.1671, 0.166, 0.014], ["C", 0.3341, 0.5027, 0.0144], ["C", 0.5008, 0.8339, 0.0143], ["C", 0.4976, 0.331, 0.0118], ["C", 0.6691, 0.6667, 0.0145], ["C", 0.8348, 0.0002, 0.0147], ["C", 0.6688, 0.1665, 0.0139], ["C", 0.8333, 0.4974, 0.0131], ["C", 0.0005, 0.8328, 0.0147], ["C", 0.9997, 0.3311, 0.0139], ["Si", 0.1664, 0.6657, 0.0573], ["Si", 0.3332, 0.0002, 0.057], ["Si", 0.1671, 0.1666, 0.0572], ["Si", 0.3334, 0.5008, 0.0574], ["Si", 0.4999, 0.8332, 0.0575], ["Si", 0.4993, 0.3326, 0.0563], ["Si", 0.6672, 0.6665, 0.0574], ["Si", 0.8338, 0.0005, 0.0576], ["Si", 0.6674, 0.1669, 0.0572], ["Si", 0.8331, 0.4992, 0.0568], ["Si", 1.0, 0.8332, 0.0577], ["Si", 0.9996, 0.3329, 0.0572], ["C", 0.1667, 0.5, 0.0718], ["C", 0.3333, 0.8333, 0.0718], ["C", 0.1667, 1.0, 0.0718], ["C", 0.3333, 0.3333, 0.0718], ["C", 0.5, 0.6667, 0.0718], ["C", 0.5, 0.1667, 0.0718], ["C", 0.6667, 0.5, 0.0718], ["C", 0.8333, 0.8333, 0.0718], ["C", 0.6667, 1.0, 0.0718], ["C", 0.8333, 0.3333, 0.0718], ["C", 0.0, 0.6667, 0.0718], ["C", 0.0, 0.1667, 0.0718], ["Si", 0.1667, 0.5, 0.1151], ["Si", 0.3333, 0.8333, 0.1151], ["Si", 0.1667, 1.0, 0.1151], ["Si", 0.3333, 0.3333, 0.1151], ["Si", 0.5, 0.6667, 0.1151], ["Si", 0.5, 0.1667, 0.1151], ["Si", 0.6667, 0.5, 0.1151], ["Si", 0.8333, 0.8333, 0.1151], ["Si", 0.6667, 1.0, 0.1151], ["Si", 0.8333, 0.3333, 0.1151], ["Si", 0.0, 0.6667, 0.1151], ["Si", 0.0, 0.1667, 0.1151], ["C", 0.1667, 0.6667, 0.1295], ["C", 0.3333, 0.0, 0.1295], ["C", 0.1667, 0.1667, 0.1295], ["C", 0.3333, 0.5, 0.1295], ["C", 0.5, 0.8333, 0.1295], ["C", 0.5, 0.3333, 0.1295], ["C", 0.6667, 0.6667, 0.1295], ["C", 0.8333, 0.0, 0.1295], ["C", 0.6667, 0.1667, 0.1295], ["C", 0.8333, 0.5, 0.1295], ["C", 0.0, 0.8333, 0.1295], ["C", 0.0, 0.3333, 0.1295], ["Si", 0.1667, 0.6667, 0.1727], ["Si", 0.3333, 0.0, 0.1727], ["Si", 0.1667, 0.1667, 0.1727], ["Si", 0.3333, 0.5, 0.1727], ["Si", 0.5, 0.8333, 0.1727], ["Si", 0.5, 0.3333, 0.1727], ["Si", 0.6667, 0.6667, 0.1727], ["Si", 0.8333, 0.0, 0.1727], ["Si", 0.6667, 0.1667, 0.1727], ["Si", 0.8333, 0.5, 0.1727], ["Si", 0.0, 0.8333, 0.1727], ["Si", 0.0, 0.3333, 0.1727], ["C", 1.0, 0.5, 0.1869], ["C", 0.1667, 0.8333, 0.1869], ["C", 0.0, 0.0, 0.1869], ["C", 0.1667, 0.3333, 0.1869], ["C", 0.3333, 0.6667, 0.1869], ["C", 0.3333, 0.1667, 0.1869], ["C", 0.5, 0.5, 0.1869], ["C", 0.6667, 0.8333, 0.1869], ["C", 0.5, 1.0, 0.1869], ["C", 0.6667, 0.3333, 0.1869], ["C", 0.8333, 0.6667, 0.1869], ["C", 0.8333, 0.1667, 0.1869], ["Si", 1.0, 0.5, 0.2302], ["Si", 0.1667, 0.8333, 0.2302], ["Si", 0.0, 0.0, 0.2302], ["Si", 0.1667, 0.3333, 0.2302], ["Si", 0.3333, 0.6667, 0.2302], ["Si", 0.3333, 0.1667, 0.2302], ["Si", 0.5, 0.5, 0.2302], ["Si", 0.6667, 0.8333, 0.2302], ["Si", 0.5, 1.0, 0.2302], ["Si", 0.6667, 0.3333, 0.2302], ["Si", 0.8333, 0.6667, 0.2302], ["Si", 0.8333, 0.1667, 0.2302], ["C", 0.1667, 0.6667, 0.2446], ["C", 0.3333, 0.0, 0.2446], ["C", 0.1667, 0.1667, 0.2446], ["C", 0.3333, 0.5, 0.2446], ["C", 0.5, 0.8333, 0.2446], ["C", 0.5, 0.3333, 0.2446], ["C", 0.6667, 0.6667, 0.2446], ["C", 0.8333, 0.0, 0.2446], ["C", 0.6667, 0.1667, 0.2446], ["C", 0.8333, 0.5, 0.2446], ["C", 0.0, 0.8333, 0.2446], ["C", 0.0, 0.3333, 0.2446], ["H", 0.1667, 0.6667, 0.2691], ["H", 0.3333, 0.0, 0.2691], ["H", 0.1667, 0.1667, 0.2691], ["H", 0.3333, 0.5, 0.2691], ["H", 0.5, 0.8333, 0.2691], ["H", 0.5, 0.3333, 0.2691], ["H", 0.6667, 0.6667, 0.2691], ["H", 0.8333, 0.0, 0.2691], ["H", 0.6667, 0.1667, 0.2691], ["H", 0.8333, 0.5, 0.2691], ["H", 0.0, 0.8333, 0.2691], ["H", 0.0, 0.3333, 0.2691], ["Hf", 0.0573, 0.1918, 0.7444], ["O", 0.8355, 0.6753, 0.6651], ["O", 0.5354, 0.2176, 0.7851], ["O", 0.1862, 0.8556, 0.6649], ["O", 0.9281, 0.8727, 0.9091], ["Hf", 0.4344, 0.3453, 0.6998], ["Hf", 0.3134, 0.9872, 0.8673], ["O", 0.0067, 0.4906, 0.9612], ["O", 0.4545, 0.0323, 0.9056], ["O", 0.0473, 0.3323, 0.778], ["O", 0.2754, 0.1509, 0.8857], ["O", 0.6326, 0.3161, 0.8926], ["Sn", 0.9157, 0.2935, 0.8137], ["O", 0.4296, 0.4304, 0.9052], ["O", 0.859, 0.0979, 0.7179], ["O", 0.2062, 0.7715, 0.8449], ["Sn", 0.5661, 0.8673, 0.8785], ["O", 0.5664, 0.5012, 0.7763], ["O", 0.2018, 0.0007, 0.8291], ["O", 0.8955, 0.6232, 0.847], ["O", 0.2088, 0.4754, 0.9086], ["O", 0.0801, 0.379, 0.7242], ["O", 0.6731, 0.3255, 0.6657], ["O", 0.3454, 0.6902, 0.961], ["O", 0.6116, 0.769, 0.7932], ["Hf", 0.2501, 0.5236, 0.6991], ["O", 0.3454, 0.3569, 0.8339], ["O", 0.3747, 0.7519, 0.9019], ["O", 0.1765, 0.3399, 0.9632], ["O", 0.378, 0.4666, 0.7242], ["O", 0.7925, 0.3451, 0.7213], ["Hf", 0.1943, 0.5879, 0.873], ["Sn", 0.1809, 0.1716, 0.8186], ["Hf", 0.3746, 0.8543, 0.6999], ["O", 0.5544, 0.005, 0.721], ["Hf", 0.0289, 0.5053, 0.7525], ["O", 0.9116, 0.6113, 0.7359], ["Sn", 0.0295, 0.3407, 0.9347], ["O", 0.0156, 0.1527, 0.9166], ["O", 0.8013, 0.589, 0.901], ["Hf", 0.8149, 0.9261, 0.8093], ["O", 0.5068, 0.0073, 0.6648], ["Hf", 0.5308, 0.6506, 0.7487], ["O", 0.1252, 0.6438, 0.7901], ["O", 0.2995, 0.1413, 0.9593], ["Hf", 0.3374, 0.865, 0.9359], ["O", 0.8425, 0.6729, 0.9626], ["O", 0.4783, 0.2318, 0.7321], ["Hf", 0.9307, 0.8006, 0.753], ["Hf", 0.6617, 0.3881, 0.7573], ["Hf", 0.8466, 0.4482, 0.8751], ["O", 0.5051, 0.006, 0.962], ["Hf", 0.337, 0.0656, 0.7623], ["O", 0.7423, 0.0833, 0.8037], ["Sn", 0.171, 0.0134, 0.6889], ["O", 0.3594, 0.5944, 0.7822], ["O", 0.8417, 0.4031, 0.7808], ["O", 0.8379, 0.16, 0.9606], ["O", 0.4442, 0.7235, 0.7181], ["Hf", 0.7893, 0.7282, 0.8701], ["O", 0.9378, 0.0054, 0.7704], ["Hf", 0.7035, 0.1586, 0.6969], ["O", 0.9842, 0.5068, 0.6664], ["Hf", 0.4735, 0.3423, 0.8719], ["O", 0.3403, 0.1751, 0.6642], ["Sn", 0.8238, 0.5158, 0.6919], ["O", 0.1563, 0.8132, 0.9628], ["O", 0.6755, 0.8441, 0.9638], ["O", 0.7031, 0.8547, 0.851], ["O", 0.7332, 0.7774, 0.7314], ["O", 0.0289, 0.4407, 0.849], ["Sn", 0.4874, 0.5612, 0.8149], ["O", 0.4799, 0.939, 0.8469], ["O", 0.0508, 0.6086, 0.8995], ["O", 0.181, 0.8955, 0.9099], ["O", 0.9946, 0.9931, 0.9628], ["O", 0.2796, 0.9602, 0.7207], ["O", 0.698, 0.0256, 0.9076], ["O", 0.9374, 0.8801, 0.8413], ["O", 0.4922, 0.4843, 0.6638], ["O", 0.6622, 0.3097, 0.9609], ["Sn", 0.5798, 0.1163, 0.8179], ["O", 0.1851, 0.3721, 0.6648], ["Hf", 0.155, 0.0791, 0.9246], ["O", 0.3294, 0.6857, 0.6643], ["O", 0.4981, 0.5257, 0.9633], ["Hf", 0.8186, 0.9601, 0.9322], ["O", 0.8635, 0.3203, 0.909], ["O", 0.6713, 0.8379, 0.6633], ["O", 0.8467, 0.7389, 0.794], ["O", 0.125, 0.8852, 0.7741], ["O", 0.4612, 0.1698, 0.846], ["Hf", 0.3279, 0.744, 0.8061], ["Hf", 0.6537, 0.1897, 0.9253], ["O", 0.6051, 0.5485, 0.8504], ["O", 0.4078, 0.9445, 0.7888], ["O", 0.6428, 0.4863, 0.7158], ["Hf", 0.8195, 0.9191, 0.6957], ["O", 0.9948, 0.9173, 0.7144], ["O", 0.3749, 0.6433, 0.843], ["O", 0.182, 0.6516, 0.7202], ["O", 0.2317, 0.1831, 0.7744], ["O", 0.9982, 0.0036, 0.6627], ["O", 0.9902, 0.1499, 0.8275], ["Hf", 0.431, 0.5852, 0.9278], ["O", 0.2082, 0.1909, 0.7139], ["Sn", 0.9756, 0.7112, 0.928], ["Sn", 0.0373, 0.7795, 0.8179], ["O", 0.6241, 0.7421, 0.9054], ["O", 0.8197, 0.1468, 0.6624], ["O", 0.7546, 0.2853, 0.8404]]}, "structure_after_r2scan": {"lattice_angstrom": [[9.228, 5.328, 0.0], [-9.228, 5.328, 0.0], [0.0, 0.0, 43.75]], "sites_fractional": [["Si", 0.9953, 0.5007, 0.6284], ["Si", 0.1675, 0.8361, 0.6271], ["Si", 0.9983, 0.0014, 0.625], ["Si", 0.1685, 0.3404, 0.628], ["Si", 0.3322, 0.6699, 0.6267], ["Si", 0.3348, 0.169, 0.626], ["Si", 0.4988, 0.4992, 0.6273], ["Si", 0.6639, 0.8322, 0.626], ["Si", 0.5, 0.0011, 0.627], ["Si", 0.6656, 0.3318, 0.6275], ["Si", 0.8316, 0.6685, 0.6272], ["Si", 0.8309, 0.1634, 0.6264], ["C", 0.1637, 0.6671, 0.6132], ["C", 0.3335, 0.0015, 0.6123], ["C", 0.1672, 0.1703, 0.6131], ["C", 0.3346, 0.5039, 0.6125], ["C", 0.4988, 0.8349, 0.6123], ["C", 0.5009, 0.3335, 0.6125], ["C", 0.6651, 0.6662, 0.6125], ["C", 0.8318, 0.999, 0.6114], ["C", 0.6659, 0.1672, 0.6125], ["C", 0.8302, 0.5004, 0.613], ["C", 1.0, 0.8342, 0.6126], ["C", 0.9983, 0.3343, 0.6136], ["Si", 0.1657, 0.6665, 0.5695], ["Si", 0.3335, 0.0001, 0.569], ["Si", 0.1669, 0.1677, 0.5692], ["Si", 0.3337, 0.501, 0.5693], ["Si", 0.4996, 0.8334, 0.569], ["Si", 0.5005, 0.3333, 0.5691], ["Si", 0.6662, 0.6662, 0.5692], ["Si", 0.833, 0.9997, 0.5686], ["Si", 0.6663, 0.1669, 0.5691], ["Si", 0.8325, 0.4998, 0.5694], ["Si", 0.9999, 0.833, 0.5691], ["Si", 0.9998, 0.3337, 0.5697], ["C", 0.1667, 0.5, 0.5546], ["C", 0.3333, 0.8333, 0.5546], ["C", 0.1667, 1.0, 0.5546], ["C", 0.3333, 0.3333, 0.5546], ["C", 0.5, 0.6667, 0.5546], ["C", 0.5, 0.1667, 0.5546], ["C", 0.6667, 0.5, 0.5546], ["C", 0.8333, 0.8333, 0.5546], ["C", 0.6667, 1.0, 0.5546], ["C", 0.8333, 0.3333, 0.5546], ["C", 0.0, 0.6667, 0.5546], ["C", 0.0, 0.1667, 0.5546], ["Si", 0.1667, 0.5, 0.5113], ["Si", 0.3333, 0.8333, 0.5113], ["Si", 0.1667, 1.0, 0.5113], ["Si", 0.3333, 0.3333, 0.5113], ["Si", 0.5, 0.6667, 0.5113], ["Si", 0.5, 0.1667, 0.5113], ["Si", 0.6667, 0.5, 0.5113], ["Si", 0.8333, 0.8333, 0.5113], ["Si", 0.6667, 1.0, 0.5113], ["Si", 0.8333, 0.3333, 0.5113], ["Si", 0.0, 0.6667, 0.5113], ["Si", 0.0, 0.1667, 0.5113], ["C", 0.1667, 0.6667, 0.4969], ["C", 0.3333, 0.0, 0.4969], ["C", 0.1667, 0.1667, 0.4969], ["C", 0.3333, 0.5, 0.4969], ["C", 0.5, 0.8333, 0.4969], ["C", 0.5, 0.3333, 0.4969], ["C", 0.6667, 0.6667, 0.4969], ["C", 0.8333, 0.0, 0.4969], ["C", 0.6667, 0.1667, 0.4969], ["C", 0.8333, 0.5, 0.4969], ["C", 0.0, 0.8333, 0.4969], ["C", 0.0, 0.3333, 0.4969], ["Si", 0.1667, 0.6667, 0.4537], ["Si", 0.3333, 0.0, 0.4537], ["Si", 0.1667, 0.1667, 0.4537], ["Si", 0.3333, 0.5, 0.4537], ["Si", 0.5, 0.8333, 0.4537], ["Si", 0.5, 0.3333, 0.4537], ["Si", 0.6667, 0.6667, 0.4537], ["Si", 0.8333, 0.0, 0.4537], ["Si", 0.6667, 0.1667, 0.4537], ["Si", 0.8333, 0.5, 0.4537], ["Si", 0.0, 0.8333, 0.4537], ["Si", 0.0, 0.3333, 0.4537], ["C", 1.0, 0.5, 0.4395], ["C", 0.1667, 0.8333, 0.4395], ["C", 0.0, 0.0, 0.4395], ["C", 0.1667, 0.3333, 0.4395], ["C", 0.3333, 0.6667, 0.4395], ["C", 0.3333, 0.1667, 0.4395], ["C", 0.5, 0.5, 0.4395], ["C", 0.6667, 0.8333, 0.4395], ["C", 0.5, 1.0, 0.4395], ["C", 0.6667, 0.3333, 0.4395], ["C", 0.8333, 0.6667, 0.4395], ["C", 0.8333, 0.1667, 0.4395], ["Si", 1.0, 0.5, 0.3962], ["Si", 0.1667, 0.8333, 0.3962], ["Si", 0.0, 0.0, 0.3962], ["Si", 0.1667, 0.3333, 0.3962], ["Si", 0.3333, 0.6667, 0.3962], ["Si", 0.3333, 0.1667, 0.3962], ["Si", 0.5, 0.5, 0.3962], ["Si", 0.6667, 0.8333, 0.3962], ["Si", 0.5, 1.0, 0.3962], ["Si", 0.6667, 0.3333, 0.3962], ["Si", 0.8333, 0.6667, 0.3962], ["Si", 0.8333, 0.1667, 0.3962], ["C", 0.1667, 0.6667, 0.3818], ["C", 0.3333, 0.0, 0.3818], ["C", 0.1667, 0.1667, 0.3818], ["C", 0.3333, 0.5, 0.3818], ["C", 0.5, 0.8333, 0.3818], ["C", 0.5, 0.3333, 0.3818], ["C", 0.6667, 0.6667, 0.3818], ["C", 0.8333, 0.0, 0.3818], ["C", 0.6667, 0.1667, 0.3818], ["C", 0.8333, 0.5, 0.3818], ["C", 0.0, 0.8333, 0.3818], ["C", 0.0, 0.3333, 0.3818], ["H", 0.1667, 0.6667, 0.3573], ["H", 0.3333, 0.0, 0.3573], ["H", 0.1667, 0.1667, 0.3573], ["H", 0.3333, 0.5, 0.3573], ["H", 0.5, 0.8333, 0.3573], ["H", 0.5, 0.3333, 0.3573], ["H", 0.6667, 0.6667, 0.3573], ["H", 0.8333, 0.0, 0.3573], ["H", 0.6667, 0.1667, 0.3573], ["H", 0.8333, 0.5, 0.3573], ["H", 0.0, 0.8333, 0.3573], ["H", 0.0, 0.3333, 0.3573], ["Si", 0.0006, 0.498, 0.9992], ["Si", 0.1634, 0.8302, 0.0016], ["Si", 0.002, 0.0011, 0.9993], ["Si", 0.1695, 0.3336, 0.9999], ["Si", 0.3343, 0.6695, 0.9994], ["Si", 0.332, 0.1648, 0.999], ["Si", 0.5014, 0.5031, 0.9996], ["Si", 0.67, 0.8341, 0.9998], ["Si", 0.5011, 0.0008, 0.0003], ["Si", 0.6653, 0.3304, 0.9982], ["Si", 0.8364, 0.6673, 0.9989], ["Si", 0.8335, 0.1651, 0.9998], ["C", 0.1665, 0.6647, 0.0144], ["C", 0.3333, 0.9992, 0.0141], ["C", 0.1678, 0.1671, 0.014], ["C", 0.3334, 0.5019, 0.0138], ["C", 0.5015, 0.8337, 0.0137], ["C", 0.4998, 0.3334, 0.0128], ["C", 0.6694, 0.6671, 0.0138], ["C", 0.8356, 0.0008, 0.0142], ["C", 0.6676, 0.1661, 0.014], ["C", 0.8333, 0.4984, 0.0129], ["C", 0.9996, 0.8344, 0.0144], ["C", 0.001, 0.3318, 0.0137], ["Si", 0.1666, 0.6658, 0.0575], ["Si", 0.3334, 0.0001, 0.0574], ["Si", 0.1667, 0.1666, 0.0573], ["Si", 0.333, 0.5005, 0.0573], ["Si", 0.5001, 0.8332, 0.0573], ["Si", 0.5, 0.3333, 0.0567], ["Si", 0.6674, 0.6667, 0.0571], ["Si", 0.8339, 0.0002, 0.0574], ["Si", 0.6669, 0.1665, 0.0573], ["Si", 0.833, 0.4995, 0.0568], ["Si", 0.9994, 0.8336, 0.0575], ["Si", 0.0001, 0.3329, 0.0572], ["C", 0.1667, 0.5, 0.0718], ["C", 0.3333, 0.8333, 0.0718], ["C", 0.1667, 1.0, 0.0718], ["C", 0.3333, 0.3333, 0.0718], ["C", 0.5, 0.6667, 0.0718], ["C", 0.5, 0.1667, 0.0718], ["C", 0.6667, 0.5, 0.0718], ["C", 0.8333, 0.8333, 0.0718], ["C", 0.6667, 1.0, 0.0718], ["C", 0.8333, 0.3333, 0.0718], ["C", 0.0, 0.6667, 0.0718], ["C", 0.0, 0.1667, 0.0718], ["Si", 0.1667, 0.5, 0.1151], ["Si", 0.3333, 0.8333, 0.1151], ["Si", 0.1667, 1.0, 0.1151], ["Si", 0.3333, 0.3333, 0.1151], ["Si", 0.5, 0.6667, 0.1151], ["Si", 0.5, 0.1667, 0.1151], ["Si", 0.6667, 0.5, 0.1151], ["Si", 0.8333, 0.8333, 0.1151], ["Si", 0.6667, 1.0, 0.1151], ["Si", 0.8333, 0.3333, 0.1151], ["Si", 0.0, 0.6667, 0.1151], ["Si", 0.0, 0.1667, 0.1151], ["C", 0.1667, 0.6667, 0.1295], ["C", 0.3333, 0.0, 0.1295], ["C", 0.1667, 0.1667, 0.1295], ["C", 0.3333, 0.5, 0.1295], ["C", 0.5, 0.8333, 0.1295], ["C", 0.5, 0.3333, 0.1295], ["C", 0.6667, 0.6667, 0.1295], ["C", 0.8333, 0.0, 0.1295], ["C", 0.6667, 0.1667, 0.1295], ["C", 0.8333, 0.5, 0.1295], ["C", 0.0, 0.8333, 0.1295], ["C", 0.0, 0.3333, 0.1295], ["Si", 0.1667, 0.6667, 0.1727], ["Si", 0.3333, 0.0, 0.1727], ["Si", 0.1667, 0.1667, 0.1727], ["Si", 0.3333, 0.5, 0.1727], ["Si", 0.5, 0.8333, 0.1727], ["Si", 0.5, 0.3333, 0.1727], ["Si", 0.6667, 0.6667, 0.1727], ["Si", 0.8333, 0.0, 0.1727], ["Si", 0.6667, 0.1667, 0.1727], ["Si", 0.8333, 0.5, 0.1727], ["Si", 0.0, 0.8333, 0.1727], ["Si", 0.0, 0.3333, 0.1727], ["C", 1.0, 0.5, 0.1869], ["C", 0.1667, 0.8333, 0.1869], ["C", 0.0, 0.0, 0.1869], ["C", 0.1667, 0.3333, 0.1869], ["C", 0.3333, 0.6667, 0.1869], ["C", 0.3333, 0.1667, 0.1869], ["C", 0.5, 0.5, 0.1869], ["C", 0.6667, 0.8333, 0.1869], ["C", 0.5, 1.0, 0.1869], ["C", 0.6667, 0.3333, 0.1869], ["C", 0.8333, 0.6667, 0.1869], ["C", 0.8333, 0.1667, 0.1869], ["Si", 1.0, 0.5, 0.2302], ["Si", 0.1667, 0.8333, 0.2302], ["Si", 0.0, 0.0, 0.2302], ["Si", 0.1667, 0.3333, 0.2302], ["Si", 0.3333, 0.6667, 0.2302], ["Si", 0.3333, 0.1667, 0.2302], ["Si", 0.5, 0.5, 0.2302], ["Si", 0.6667, 0.8333, 0.2302], ["Si", 0.5, 1.0, 0.2302], ["Si", 0.6667, 0.3333, 0.2302], ["Si", 0.8333, 0.6667, 0.2302], ["Si", 0.8333, 0.1667, 0.2302], ["C", 0.1667, 0.6667, 0.2446], ["C", 0.3333, 0.0, 0.2446], ["C", 0.1667, 0.1667, 0.2446], ["C", 0.3333, 0.5, 0.2446], ["C", 0.5, 0.8333, 0.2446], ["C", 0.5, 0.3333, 0.2446], ["C", 0.6667, 0.6667, 0.2446], ["C", 0.8333, 0.0, 0.2446], ["C", 0.6667, 0.1667, 0.2446], ["C", 0.8333, 0.5, 0.2446], ["C", 0.0, 0.8333, 0.2446], ["C", 0.0, 0.3333, 0.2446], ["H", 0.1667, 0.6667, 0.2691], ["H", 0.3333, 0.0, 0.2691], ["H", 0.1667, 0.1667, 0.2691], ["H", 0.3333, 0.5, 0.2691], ["H", 0.5, 0.8333, 0.2691], ["H", 0.5, 0.3333, 0.2691], ["H", 0.6667, 0.6667, 0.2691], ["H", 0.8333, 0.0, 0.2691], ["H", 0.6667, 0.1667, 0.2691], ["H", 0.8333, 0.5, 0.2691], ["H", 0.0, 0.8333, 0.2691], ["H", 0.0, 0.3333, 0.2691], ["Hf", 0.0456, 0.1725, 0.7441], ["O", 0.8327, 0.6732, 0.665], ["O", 0.5139, 0.2172, 0.7872], ["O", 0.1815, 0.8536, 0.6653], ["O", 0.8705, 0.85, 0.9046], ["Hf", 0.442, 0.3417, 0.6998], ["Hf", 0.2759, 0.9629, 0.8688], ["O", 0.0058, 0.4927, 0.9618], ["O", 0.4257, 0.0311, 0.9072], ["O", 0.0194, 0.308, 0.7768], ["O", 0.2439, 0.13, 0.8869], ["O", 0.6006, 0.3049, 0.8929], ["Sn", 0.8908, 0.2861, 0.8126], ["O", 0.3624, 0.3672, 0.9122], ["O", 0.8481, 0.0939, 0.7188], ["O", 0.1731, 0.7519, 0.843], ["Sn", 0.5351, 0.8505, 0.8797], ["O", 0.5262, 0.4803, 0.7774], ["O", 0.1495, 0.9726, 0.8341], ["O", 0.8643, 0.6065, 0.847], ["O", 0.1851, 0.4724, 0.9087], ["O", 0.0873, 0.3656, 0.7244], ["O", 0.6684, 0.3257, 0.6667], ["O", 0.3392, 0.6842, 0.9605], ["O", 0.6014, 0.7504, 0.7926], ["Hf", 0.2525, 0.516, 0.6985], ["O", 0.3027, 0.3352, 0.8351], ["O", 0.3333, 0.7548, 0.8984], ["O", 0.1736, 0.3349, 0.9612], ["O", 0.3859, 0.4668, 0.7229], ["O", 0.8125, 0.3525, 0.7207], ["Hf", 0.1635, 0.5785, 0.8721], ["Sn", 0.1425, 0.1451, 0.8198], ["Hf", 0.3721, 0.8505, 0.6994], ["O", 0.5517, 0.0024, 0.7207], ["Hf", 0.0143, 0.4849, 0.7486], ["O", 0.9363, 0.6295, 0.7292], ["Sn", 0.005, 0.3424, 0.9348], ["O", 0.0058, 0.167, 0.9154], ["O", 0.7668, 0.576, 0.8999], ["Hf", 0.7784, 0.9287, 0.8085], ["O", 0.5023, 0.0036, 0.6648], ["Hf", 0.5263, 0.6481, 0.7484], ["O", 0.0977, 0.6254, 0.7885], ["O", 0.3155, 0.1533, 0.9616], ["Hf", 0.3172, 0.8601, 0.9364], ["O", 0.8445, 0.674, 0.9617], ["O", 0.4839, 0.2288, 0.733], ["Hf", 0.9189, 0.7884, 0.7514], ["Hf", 0.6517, 0.3961, 0.7619], ["Hf", 0.8137, 0.4322, 0.8755], ["O", 0.4948, 0.0017, 0.9621], ["Hf", 0.3243, 0.0656, 0.7619], ["O", 0.7104, 0.0787, 0.803], ["Sn", 0.1686, 0.0116, 0.6893], ["O", 0.3417, 0.594, 0.7806], ["O", 0.8262, 0.3901, 0.7801], ["O", 0.836, 0.164, 0.9613], ["O", 0.4426, 0.7232, 0.7186], ["Hf", 0.7495, 0.707, 0.8671], ["O", 0.9138, 0.9835, 0.7726], ["Hf", 0.7007, 0.1604, 0.6976], ["O", 0.9816, 0.5025, 0.6658], ["Hf", 0.4344, 0.3182, 0.873], ["O", 0.3383, 0.1708, 0.6645], ["Sn", 0.8269, 0.5167, 0.6913], ["O", 0.1552, 0.8181, 0.9643], ["O", 0.6842, 0.8477, 0.9628], ["O", 0.6791, 0.8518, 0.8523], ["O", 0.7282, 0.7733, 0.7298], ["O", 0.0007, 0.4277, 0.848], ["Sn", 0.444, 0.5364, 0.8143], ["O", 0.4543, 0.9314, 0.8484], ["O", 0.0116, 0.5854, 0.8984], ["O", 0.1504, 0.8677, 0.9089], ["O", 0.0055, 0.011, 0.9611], ["O", 0.2732, 0.9529, 0.721], ["O", 0.6677, 0.0042, 0.9096], ["O", 0.8769, 0.8333, 0.831], ["O", 0.4929, 0.4818, 0.6642], ["O", 0.6555, 0.3078, 0.9613], ["Sn", 0.5495, 0.1082, 0.8197], ["O", 0.1823, 0.3635, 0.6648], ["Hf", 0.1942, 0.1729, 0.9292], ["O", 0.3287, 0.6818, 0.6644], ["O", 0.4946, 0.5204, 0.963], ["Hf", 0.8255, 0.9759, 0.9318], ["O", 0.8324, 0.3044, 0.9092], ["O", 0.6668, 0.8339, 0.6632], ["O", 0.8222, 0.6504, 0.7846], ["O", 0.1066, 0.878, 0.7754], ["O", 0.4221, 0.1545, 0.8467], ["Hf", 0.2968, 0.7332, 0.8047], ["Hf", 0.6248, 0.1768, 0.9264], ["O", 0.5615, 0.524, 0.8502], ["O", 0.3844, 0.9404, 0.7894], ["O", 0.6491, 0.4846, 0.7185], ["Hf", 0.8149, 0.9214, 0.6949], ["O", 0.998, 0.9459, 0.7177], ["O", 0.3421, 0.6286, 0.841], ["O", 0.1796, 0.6361, 0.72], ["O", 0.2093, 0.169, 0.7762], ["O", 0.9959, 0.9984, 0.6632], ["O", 0.9575, 0.1367, 0.8287], ["Hf", 0.3949, 0.5582, 0.9303], ["O", 0.2209, 0.1904, 0.7156], ["Sn", 0.9495, 0.7158, 0.9232], ["Sn", 0.9994, 0.7441, 0.8147], ["O", 0.5479, 0.6863, 0.9009], ["O", 0.8145, 0.1399, 0.6634], ["O", 0.7272, 0.2744, 0.8404]]}, "definitions": "The barrier for holes is the channel's valence edge less the insulator's, and that for electrons is the insulator's conduction edge less the channel's. By our own rule, the glass's valence edge passes over one filled level for every 20 anions, which in oxides usually puts it 0.2 to 0.7 eV under the highest, and with nitrogen can put it further. Its conduction edge passes over up to as many empty levels that are spread over fewer than ten atoms.", "run_times": ["r²SCAN and HSE06 on the channel's crystal (8 atoms): 8 s on 16 vCPUs (Intel Xeon).", "melt, quench and vibrations of the glass with PET-MAD, 6 runs (102 atoms): 1,607 to 2,035 s each on 4 vCPUs (AMD EPYC).", "r²SCAN relaxation of the glass in the DFT code, 6 runs (102 atoms): 215 to 489 s each on 16 vCPUs (AMD EPYC, Intel Xeon).", "levels of the glass in the DFT code, once with HSE06 and twice with dielectric-dependent PBE0, 6 runs (102 atoms): 404 to 1,233 s each on 16 vCPUs (AMD EPYC, Intel Xeon).", "melt and quench of the insulator on the channel with PET-MAD, 10 runs (279 atoms): 1,294 to 2,071 s each on 16 vCPUs (AMD EPYC).", "r²SCAN relaxation of the stack in the DFT code, 10 runs (375 atoms): 292 to 770 s each on 16 vCPUs (AMD EPYC, Intel Xeon)."]}